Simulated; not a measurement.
{"formula": "Fe2Co3", "space_group": "R-3m", "property": "relaxed structure and formation energy", "method": {"name": "r²SCAN", "program": "dft", "known_error": "On magnetic metals in our tests, it missed measured formation enthalpies by 0.08 eV per atom and volumes by 2% on average. Its competing phases and elements may have used any of our builds. Put on one zero, their energies agreed within 0.13 meV per atom in nine of ten, but about one magnetic run in fifty ended in another state."}, "notes": ["A learned potential took the relaxation's first steps, and DFT finished it. No distortion of lower symmetry was looked for, except any that an order of spins or orbitals brings, so the crystal may be unstable against one.", "The hull is built from a list of measured and predicted phases of these elements, in the same method. Most of those were relaxed by a learned potential and then loosely by DFT, which in a few left the potential's cell as it was.", "In our tests the cohesive energies of 22 transition metals missed by 0.4 eV per atom on average, and a compound carries its elements' errors in proportion.", "The states at the Fermi level are averaged over about 0.1 eV.", "A label such as Co1 counts that element's sites, in the structure's order.", "The formation energy is relative to ferromagnetic bcc Fe and ferromagnetic fcc Co (lower in r²SCAN than its usual form).", "r²SCAN puts the magnetic metals Cr, Fe and Co too low in energy beside many of their compounds, so one that has been made can seem unstable, most of all where that element is among its competing phases. In our tests, the formation energies of CoSb, Co₂P, Zr₂Co, HfCo₂, FeGe, FeSi and Cr₃Si lay about 0.1 to 0.2 eV per atom above measured ones, but those of Pt's alloys with Cr or Fe (CrPt₃, FePt, FePt₃ and Fe₃Pt) lay about as far below.", "r²SCAN can give a metal moments that are too large, or that the real one lacks, and can choose the wrong order."], "structure": {"cell": {"a": 3.995, "c": 12.273}, "sites": [["Fe", "6c", 0, 0, 0.3993], ["Co", "3a", 0, 0, 0], ["Co", "6c", 0, 0, 0.2009]], "relaxed_in": "r²SCAN", "before_relaxation": {"source": "a calculated one from the Alexandria database", "space_group": "R-3m", "cell": {"a": 4.002, "c": 12.325}, "sites": [["Fe", "6c", 0, 0, 0.4008], ["Co", "3a", 0, 0, 0], ["Co", "6c", 0, 0, 0.2033]]}}, "values": {"formation_energy_eV_per_atom": -0.148, "energy_above_hull_meV_per_atom": 28, "cohesive_energy_eV_per_atom": 4.85, "band_gap_eV": 0.0, "states_at_fermi_level_per_eV_per_atom": 0.5, "unenhanced_sommerfeld_coefficient_mJ_per_K2_per_mol_of_atoms": 1.19, "density_g_per_cm3": 8.47, "volume_Å3_per_atom": 11.31, "magnetic_order": "ferromagnetic", "kind_of_order_is_decided_in_this_method": true, "net_moment_μB_per_formula_unit": 11.36, "dimensions_of_bonding": 3, "is_polar": false, "nearest_neighbours_Å": {"Fe–Co": 2.43}, "neighbours": {"Fe": "10 Co (7 at 2.43 to 2.45 and 3 at 2.84 Å) and 4 Fe (1 at 2.47 and 3 at 2.82 Å)", "Co1": "6 Fe at 2.44 Å and 8 Co (2 at 2.47 and 6 at 2.82 Å)", "Co2": "7 Fe (1 at 2.43, 3 at 2.45 and 3 at 2.84 Å) and 7 Co (3 at 2.45, 1 at 2.47 and 3 at 2.82 Å)"}, "lowest_mixture_of_other_formulas": [{"formula": "Fe3Co4", "space_group": "I4/mmm", "share_of_atoms": 0.933, "formation_energy_eV_per_atom": -0.189, "structure_is_from": "Alexandria"}, {"formula": "Co", "share_of_atoms": 0.067}], "energy_above_that_mixture_meV_per_atom": 28}, "notes_on_the_results": {"notes": ["Another structure of this formula, one from Alexandria in space group I4/mmm, lies 28 meV per atom below the crystal. That structure has a formation energy of −0.176 eV per atom and 11.3 Å³ per atom, and is listed with 5 atoms in its primitive cell. On its own mesh of k-points, that structure's gap is zero in r²SCAN."]}, "run_times": {"relaxation_and_ground_state": ["The learned potential PET-OMat, first guess at the structure, which DFT may not use (5 atoms): 9 s on 4 vCPUs (AMD EPYC).", "r²SCAN single point, 14 runs: from 7 s (5 atoms, 800 k-points, light settings) to 21 s (5 atoms, 800 k-points, spin-polarised, light settings) on 4 vCPUs (AMD EPYC), summing to 2.9 min.", "r²SCAN single point, 10 runs (spin-polarised): from 7 s (10 atoms, 400 k-points, light settings) to 21 s (20 atoms, 256 k-points, light settings) on 16 vCPUs (AMD EPYC), summing to 99 s.", "r²SCAN relaxation, 4 runs (spin-polarised): from 8 s (5 atoms, 675 k-points, 5 steps) to 31 s (20 atoms, 168 k-points, 7 steps) on 16 vCPUs (AMD EPYC), summing to 74 s.", "r²SCAN single point with band energies (5 atoms, 1,600 k-points, bands at 505 k-points, spin-polarised): 15 s on 16 vCPUs (AMD EPYC).", "Together these used 62 vCPU-minutes."]}}